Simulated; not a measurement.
{"formula": "CsKReS4", "space_group": "P2_1/m", "property": "electric field gradients and quadrupole couplings", "method": {"name": "r²SCAN+rVV10", "program": "dft", "known_error": "In our tests on 74 crystals, none a known magnet or with a U, 83 quadrupole couplings lay typically 10% from the measured ones, but small ones can be far off, and in four salts with nearly degenerate d orbitals Fe's Mössbauer splittings were mostly 1.6 to 3 times too large."}, "notes": ["The gradients are for atoms at rest. Vzz is the tensor's principal value of largest size. A coupling is the size of eQVzz/h, for the isotope's tabulated quadrupole moment Q (Stone, IAEA, INDC(NDS)-0833, 2021). A site's number counts its element's sites in the structure's order. The gradients are calculated with harder PAW data than usual, which can change the gradients at elements other than Re by about a tenth.", "Spin–orbit coupling is left out, which can move the gradients at and beside Re. In our tests it moved some heavy elements' by next to nothing, and Bi's in Bi₂Se₃ by over half.", "The gradients are those of the magnetic state, whose order, uneven filling of the orbitals or slight distortion can give a site a gradient or an asymmetry that the structure's symmetry forbids. Where it makes a site's atoms differ, the largest is given. An NQR line leaves out the hyperfine field of that order, which would split it.", "The remaining notes are on the crystal's structure and ground state.", "The magnetic orders were compared without spin–orbit coupling, which is strong on Re, and can change which is lowest.", "r²SCAN+rVV10 can give a metal moments that are too large, or that the real one lacks, and can choose the wrong order."], "caution": "Some of these results are doubtful; see the notes after them.", "structure": {"cell": {"a": 6.438, "b": 6.889, "c": 9.738, "beta": 107.21}, "sites": [["Cs", "2e", 0.2308, 0.25, 0.1099], ["K", "2e", 0.8012, 0.25, 0.5096], ["Re", "2e", 0.3787, 0.25, 0.7191], ["S", "2e", 0.2952, 0.25, 0.4839], ["S", "2e", 0.7288, 0.25, 0.8166], ["S", "4f", 0.2369, 0.5049, 0.786]], "relaxed_in": "r²SCAN+rVV10", "starting_structure": "a calculated one from the Alexandria database"}, "values": {"sites": {"Cs": {"Vzz_1e21_V_per_m2": 2.61, "asymmetry": 0.92, "isotope": "133Cs", "quadrupole_coupling_size_MHz": 0.216, "highest_NQR_line_MHz": 0.042}, "K": {"Vzz_1e21_V_per_m2": -1.26, "asymmetry": 0.78, "isotope": "39K", "quadrupole_coupling_size_MHz": 1.84, "highest_NQR_line_MHz": 1.01}, "Re": {"Vzz_1e21_V_per_m2": -2.67, "asymmetry": 0.4, "Vzz_axis": "at 83° to its shortest bond (to S)", "isotope": "187Re", "quadrupole_coupling_size_MHz": 125, "highest_NQR_line_MHz": 36.4}, "S1": {"Vzz_1e21_V_per_m2": 4.72, "asymmetry": 0.02, "isotope": "33S", "quadrupole_coupling_size_MHz": 7.92, "highest_NQR_line_MHz": 3.96}, "S2": {"Vzz_1e21_V_per_m2": 3.83, "asymmetry": 0.5, "isotope": "33S", "quadrupole_coupling_size_MHz": 6.42, "highest_NQR_line_MHz": 3.34}, "S3": {"Vzz_1e21_V_per_m2": 3.06, "asymmetry": 0.47, "isotope": "33S", "quadrupole_coupling_size_MHz": 5.14, "highest_NQR_line_MHz": 2.66}}}, "ground_state": {"method": "r²SCAN+rVV10", "program": "dft", "energy_above_hull_meV_per_atom": 17, "magnetic_order": "ferromagnetic", "kind_of_order_is_decided_in_this_method": false}, "notes_on_the_results": {"notes": ["By Löwdin's projections, Re's d orbitals hold 5.60 electrons, and dxy + dx²−y² − (dxz + dyz)/2 − dz² is 0.00, with z along the axis of Vzz. These counts move charge from anions to cations, so they compare only between sites with like neighbours, and to about 0.03 electron. A positive imbalance makes Vzz more positive, but uneven p orbitals, which aren't counted, often outweigh it.", "At Cs, K, S1, S2 and S3, a coarser mesh of k-points may change the gradient by up to a quarter, or by 0.04 × 10²¹ V/m² where it is small.", "Where the asymmetry is near 1, Vzz's sign and axis say little.", "The remaining notes are on the crystal's structure and ground state.", "The magnetic order is undecided, since the lowest states are too close to rank with confidence."]}, "run_times": {"this_property": ["r²SCAN+rVV10 single point with electric field gradients, 2 runs (14 atoms, spin-polarised, 800 eV cutoff): 4.2 min (216 k-points) and 8.0 min (490 k-points) on 16 vCPUs (Intel Xeon).", "r²SCAN+rVV10 single point (14 atoms, 240 k-points, spin-polarised): 83 s on 16 vCPUs (Intel Xeon).", "Together these used 3.6 vCPU-hours."]}}